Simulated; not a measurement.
{"formula": "CoNi2Zn", "space_group": "Cmmm", "property": "orbital make-up of the electronic states", "method": {"name": "r²SCAN, with Löwdin's projections of the states", "program": "our DFT code", "known_error": "In our tests on 61 crystals, our DFT code and VASP agreed within 0.05 eV on a centre and 1 point on a share nine times in ten, but another choice of orbitals often changes a share by 10 to 60% of itself, and typically moves a centre by 0.1 eV, or by 0.3 for an early metal's d and 0.7 for a metal's p."}, "notes": ["Our DFT code projects the states on free atoms' orbitals, made orthogonal by Löwdin's method, and our own script averages over energy, so counts and shares are approximate.", "A shell's centre is the mean energy of the middle 80% of its filled states, over all its element's atoms, and its marks are the means around their 10% and 90% points. Its count includes its share of the bonds, so a formally empty shell has one too.", "In our tests against measurement (in arXiv:1505.05245 and arXiv:2007.11150), r²SCAN put the d states of Zn and Cd 1.6 to 3.2 eV too high.", "Energies are from the Fermi level, and states are counted down to −12 eV, or −17 for Zn 3d. A shell may have gaps between its marks, so its centre is a mean and needn't be a level. Weight in a distant band can pull a mark far out, and the centre too.", "Densities of states are of both spins, and are converged to about 5%, except beside narrow peaks and in dips. Those at the Fermi level are averaged over about 0.1 eV, so beside a steep edge they take in its tail.", "The rest of the states lies in shells that aren't named, such as most elements' outer s, or in no orbital, as between the atoms. Most metals' empty p shells aren't projected on, so their neighbours' counts and shares take in part of that weight.", "The remaining notes are on the crystal's structure and ground state.", "r²SCAN puts the magnetic metals Cr, Fe and Co too low in energy beside many of their compounds, so one that has been made can seem unstable, most of all where that element is among its competing phases.", "r²SCAN can give a metal moments that are too large, or that the real one lacks, and can choose the wrong order."], "values": {"filled_shells": {"Co 3d": {"electrons_per_atom": 7.7, "centre_eV": -2.99, "lower_mark_eV": -4.8, "upper_mark_eV": -0.8}, "Ni 3d": {"electrons_per_atom": 8.9, "centre_eV": -2.04, "lower_mark_eV": -3.9, "upper_mark_eV": -0.8}, "Zn 3d": {"electrons_per_atom": 10.0, "centre_eV": -7.56, "lower_mark_eV": -8.0, "upper_mark_eV": -6.8}}, "states_at_the_fermi_level_per_eV_per_atom": 0.66, "mean_states_per_eV_per_atom_in_ranges_from_the_fermi_level": {"−1.5 to 0 eV": 1.38, "−0.3 to 0 eV": 0.63, "0 to 0.3 eV": 0.73, "0 to 1.5 eV": 0.66}, "shares_at_the_fermi_level_percent": {"Ni 3d": 47, "Co 3d": 37, "the rest": 15}, "states_at_the_fermi_level_per_eV_per_atom_of_its_element": {"Co 3d": 0.98, "Ni 3d": 0.63, "Zn 3d": 0.011}}, "structure": {"cell": {"a": 5.175, "b": 6.822, "c": 2.535}, "sites": [["Co", "2a", 0, 0, 0], ["Ni", "4f", 0.25, 0.25, 0.5], ["Zn", "2b", 0.5, 0, 0]], "relaxed_in": "r²SCAN", "starting_structure": "a calculated one from the Alexandria database"}, "ground_state": {"method": "r²SCAN", "program": "our DFT code", "energy_above_hull_meV_per_atom": 69, "magnetic_order": "ferromagnetic"}, "notes_on_the_results": {"notes": ["Within 1.5 eV of the Fermi level the density of states, per eV and atom and averaged over about 0.1 eV, is highest (2.38) at −1.45 eV. Within 1.5 eV of the Fermi level it is lowest (0.38) at the upper end of that range."]}, "run_times": {"this_property": ["Our DFT code, r²SCAN single point with density of states (4 atoms, 1,134 k-points, 6,656-point k-mesh for the density of states, spin-polarised): 50 s on 16 vCPUs (Intel Xeon)."]}}